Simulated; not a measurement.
{"formula": "Zr3N4", "space_group": "Pnma", "property": "point defect", "of": {"defect": "N vacancy", "site": ["N", "4c", 0.006, 0.25, 0.7745]}, "method": {"name": "DD-RSH-CAM supercell at one k-point, with the atoms held where r²SCAN left them after a search in PBEsol, and corrected for its size", "program": "VASP 6.6.1, with our DFT code for the band gap and the permittivities, and pydefect 0.10.1 for the correction", "known_error": "Seven anion vacancies' levels were 0.2 eV from measured ones on average."}, "notes": ["VASP then ran DD-RSH-CAM on three of the defect's structures and on the perfect cell, with the atoms held. Those are the states that were stable in r²SCAN or might become so, and the hybrid hasn't tested any other charge. The valence-band top is the perfect cell's highest level, moved by r²SCAN's step from its k-point to the true top, and the gap of 2.0 eV is DD-RSH-CAM's by our DFT code. DD-RSH-CAM's share of exact exchange falls from 100% at short range to 10% at long range, which is the inverse of the crystal's electronic permittivity, and is half way between at 0.3 Å. Where a band edge is made of d levels whose shell isn't full, DD-RSH-CAM's gap can be far too wide: by 1 to 3 eV in the monoxides from MnO to NiO (Liu et al., 2020, J. Phys.: Condens. Matter 32, 015502). In our tests it is 0.7 eV too wide in TiO₂, whose shell is empty, and in LiCoO₂, whose cobalt has no moment, it is 6.5 eV where HSE06 gives 4.2.", "The remaining notes are on the crystal's structure and ground state.", "The gap in r²SCAN is typically 20 to 30% too narrow, by our tests."], "caution": "Some of these results are doubtful; see the notes after them.", "structure": {"cell": {"a": 9.797, "b": 3.282, "c": 10.817}, "sites": [["Zr", "4c", 0.0691, 0.25, 0.1249], ["Zr", "4c", 0.1069, 0.25, 0.5935], ["Zr", "4c", 0.2308, 0.25, 0.8529], ["N", "4c", 0.006, 0.25, 0.7745], ["N", "4c", 0.2624, 0.25, 0.2151], ["N", "4c", 0.3567, 0.25, 0.4819], ["N", "4c", 0.397, 0.25, 0.9723]], "relaxed_in": "r²SCAN", "starting_structure": "a calculated one from the Materials Project"}, "values": {"host_band_gap_eV": 1.97, "stable_charges": [3, 2, 1, 0], "further_charges_may_be_stable": true, "transition_levels": [{"charges": "+3/+2", "above_valence_band_eV": 1.19, "below_conduction_band_eV": 0.77}, {"charges": "+2/+1", "above_valence_band_eV": 1.46, "below_conduction_band_eV": 0.51}, {"charges": "+1/0", "above_valence_band_eV": null, "below_conduction_band_eV": null}]}, "ground_state": {"method": "r²SCAN", "program": "our DFT code", "energy_above_hull_meV_per_atom": 0, "magnetic_order": "none"}, "notes_on_the_results": {"notes": ["Charges from +3 to +1 were calculated, in a supercell of 84 atoms whose images lie 9.8 Å apart. There, at one mean-value k-point, away from Γ, VASP relaxed seven defect structures with PBEsol, and then, with r²SCAN, the best at each charge that the defect held. A relaxation stops, often at its first step in the second functional, once it is predicted to gain under 4 meV more in the first or 8 meV in the second, and that gain is counted. One that runs out of steps may have up to 50 meV left. The size correction (after Kumagai and Oba) uses a static permittivity of 46 to 70 by axis. Of three sites it is on the one that is lowest at a charge of +3, by 0.54 and 0.96 eV in PBEsol. Its other charges were started only there, and on another site its levels may differ. Of the four sites that N has, only three were calculated.", "As the Fermi level rises through the gap, the defect's charge goes from +3 to +2, then +1, then 0. (+3/+2) lies 1.19 eV above the valence-band top and 0.77 eV below the conduction-band bottom. (+2/+1) lies 1.46 eV above the valence-band top and 0.51 eV below the conduction-band bottom. (+1/0) isn't settled: at a charge of 0, its electron might trap itself in so polar a crystal, and no distortion that would trap it was calculated. It isn't known whether the defect can turn negative.", "Counting from the valence-band top, the study from r²SCAN's energies, in HSE06's gap of 2.0 eV, has (+3/+2) at 1.18 eV; (+2/+1) at 1.48 eV; (+1/0) not settled. That puts (+3/+2) 0.81 eV and (+2/+1) 0.51 eV below HSE06's conduction-band bottom.", "At a charge of +3, its 4 nearest Zr (at first 2.10 to 2.36 Å away) move about 0.25 Å outwards. At a charge of +2, with one unpaired electron and 52% of the atoms' spin on four Zr, its 4 nearest Zr (at first 2.10 to 2.36 Å away) move about 0.15 Å outwards. At a charge of +1, its 4 nearest Zr (at first 2.10 to 2.36 Å away) move about 0.1 Å outwards."]}, "run_times": {"this_property": ["Our DFT code, r²SCAN DFPT permittivity and Born charges with their ground state (28 atoms, 84 k-points, further k-points of its own for the field's response): 59 s on 16 vCPUs (AMD EPYC).", "Our DFT code, RPA@r²SCAN dielectric matrix at one q-point with its ground state (28 atoms, 3 k-points, 1,451 empty bands, 150 eV screening cutoff): 42 s on 16 vCPUs (AMD EPYC).", "Our DFT code, DD-RSH-CAM single point (28 atoms, 48 k-points): 4.2 min on 16 vCPUs (AMD EPYC).", "Our DFT code, DD-RSH-CAM's screened stand-in single point with band energies (28 atoms, 48 k-points, bands at 1 k-point): 4.5 min on 16 vCPUs (AMD EPYC).", "Our DFT code, r²SCAN single point (28 atoms, 32 k-points): 14 s on 4 vCPUs (AMD EPYC).", "Our DFT code, HSE06 single point with band energies (28 atoms, 48 k-points, bands at 1 k-point): 4.0 min on 16 vCPUs (AMD EPYC).", "Our DFT code, r²SCAN single point with band energies (28 atoms, 81 k-points, bands at 4 k-points): 9 s on 16 vCPUs (AMD EPYC).", "Our DFT code, r²SCAN DFPT Γ-point phonons, permittivity and Born charges with their ground state (28 atoms, 84 k-points, further k-points of its own for the field's response): 3.0 min on 16 vCPUs (AMD EPYC).", "pydefect, finite-size charge corrections, 13 runs: 1 to 3 s each on 4 vCPUs (AMD EPYC), summing to 31 s.", "Its runs, timed or not, include those on the perfect crystal, and the semilocal search for the defect's structures."]}}